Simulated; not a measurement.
{"material": "amorphous Ti₀.₇Hf₀.₃O₂ on 4H-SiC", "family": "amorphous insulators on GaN and silicon carbide", "design": {"channel": "4H-SiC", "host": "Ti", "guest": "Hf", "share": 0.3, "nitrogen": 0}, "what": "one cell of amorphous Ti₀.₇Hf₀.₃O₂", "formula": "Hf10Ti24O68", "method": "Quenched from the melt with the learned potential PET-MAD, which also gave the vibrations, and relaxed with its cell in r²SCAN (our DFT code). The gap with vibrations is from one snapshot, so its difference from the gap at rest is noisy. A gap is at Γ. It passes over one filled level for every 20 anions, and up to as many empty ones that are spread over fewer than ten atoms. The number of empty levels that are passed over is 0 in r²SCAN, 0 in HSE06, and in dielectric-dependent PBE0 0 at rest and 2 in the snapshot. So those four gaps may not all end on the same level. With no empty level passed over in each, and the same filled ones, the gaps would be 3.17, 4.34, 4.78 and 4.40 eV. Our DFT code is version 0.2.0, and VASP is version 6.6.1, in our patched build r10. PET-MAD gives forces in two ways, as the gradient of its energy and by a quicker direct prediction, which needn't agree with it. This cell was quenched with the gradient, and the glasses in the method's own check against measurements with the direct forces. The optical permittivity is from r²SCAN in VASP.", "check_against_measurements": {"summary": "Barriers for holes were compared with 18 photoemission values from three groups, mostly of simple oxides on GaN. A change of insulator within one group's values was 0.63 eV off, against 1.03 eV for predicting no change, but among the metal oxides alone it was hardly better than predicting no change. Barriers for electrons failed the same check (1.6 eV off, no better than no change), and oxynitrides, the interface's own dipole and the other properties are unchecked.", "properties": {"barrier for holes": {"bar": "missed, with an error in a change of 0.63 eV, where 0.5 was allowed and predicting no change gives 1.03", "least_change_taken_as_resolved": "0.65 eV"}}, "failed": {"barrier for electrons": "an error in a change of 1.63 eV, against a bar of 0.50 and 1.60 for predicting no change"}}, "known_limit": "Against 12 measured cases on GaN and SiC, ten of this method's conduction edges were within about 0.8 eV, as often high as low. MgO's was about 3 eV too low, and that of an oxide of Al and Ti 1.5 eV too high. So a change in the barrier for electrons between insulators was no better than predicting none.", "caveats": ["By our own rule, a cell is partly crystallised if its cations' strongest Bragg peak is over half a perfect crystal's. Glassy ones have 0.15 to 0.4 of it, and some lie between.", "The hybrid's gaps of these glasses can miss those of real films by about 2 eV either way. Silica's is 9.9 eV against a measured 8.9 (Afanas'ev and Stesmans, 2000), and MgO's barriers on GaN are 2.3 eV for holes and 0.1 for electrons, against a measured 1.2 and 2.8 (Supardan and colleagues, 2019)."], "quench_ps": 13.8, "partly_crystallised": false, "density_g_cm3": 5.087, "optical_permittivity_zz": 4.631, "gap_ev": {"r2scan": 3.166, "hse06": 4.338, "dielectric_dependent_pbe0": 4.778, "dielectric_dependent_pbe0_with_vibrations": 4.744}, "cations": {"Hf": {"anions_around": 6.3, "median_bond_angstrom": 2.1}, "Ti": {"anions_around": 5.417, "median_bond_angstrom": 1.942}}, "largest_force_left_ev_angstrom": 0.063, "structure_from_learned_potential": {"lattice_angstrom": [[11.024, 0.0, 0.0], [0.0, 11.024, 0.0], [0.0, 0.0, 11.024]], "sites_fractional": [["O", 0.6576, 0.1917, 0.9713], ["O", 0.0509, 0.8769, 0.6737], ["O", 0.6735, 0.7618, 0.0157], ["O", 0.9084, 0.6186, 0.054], ["Ti", 0.7153, 0.0202, 0.5633], ["Ti", 0.0316, 0.0517, 0.6418], ["O", 0.9605, 0.6922, 0.5014], ["Ti", 0.0018, 0.7071, 0.9528], ["O", 0.1831, 0.8647, 0.4597], ["O", 0.2753, 0.2631, 0.2275], ["Hf", 0.3655, 0.3602, 0.7174], ["O", 0.1942, 0.2608, 0.0266], ["Ti", 0.3202, 0.0768, 0.8187], ["O", 0.7231, 0.7902, 0.7496], ["O", 0.6569, 0.9836, 0.3932], ["Hf", 0.6176, 0.1488, 0.3255], ["Ti", 0.3011, 0.693, 0.1369], ["Ti", 0.2137, 0.8673, 0.6417], ["O", 0.9342, 0.3492, 0.5761], ["Ti", 0.644, 0.4487, 0.2526], ["O", 0.4099, 0.6332, 0.0037], ["Ti", 0.9202, 0.3562, 0.7379], ["O", 0.8058, 0.3968, 0.1012], ["Hf", 0.8883, 0.7757, 0.6483], ["O", 0.7394, 0.7367, 0.5274], ["O", 0.0102, 0.1138, 0.4943], ["O", 0.4823, 0.21, 0.426], ["O", 0.3983, 0.1138, 0.986], ["O", 0.4539, 0.1373, 0.7537], ["O", 0.9884, 0.1657, 0.7571], ["O", 0.7181, 0.2939, 0.2815], ["O", 0.498, 0.7354, 0.7895], ["O", 0.3803, 0.3802, 0.9814], ["Hf", 0.1986, 0.4461, 0.9666], ["O", 0.5479, 0.341, 0.7495], ["O", 0.6977, 0.0756, 0.1626], ["O", 0.2902, 0.504, 0.8162], ["O", 0.4864, 0.7175, 0.5038], ["O", 0.5209, 0.3697, 0.1485], ["O", 0.2388, 0.101, 0.4002], ["Ti", 0.0896, 0.1988, 0.8955], ["Ti", 0.1689, 0.4636, 0.2882], ["Hf", 0.0831, 0.7285, 0.3663], ["Hf", 0.3998, 0.561, 0.4437], ["O", 0.8474, 0.502, 0.7505], ["O", 0.1649, 0.0369, 0.1845], ["O", 0.1523, 0.6336, 0.9472], ["Ti", 0.5451, 0.8613, 0.4216], ["O", 0.7534, 0.1649, 0.4762], ["Ti", 0.3247, 0.2476, 0.4223], ["Ti", 0.3809, 0.2488, 0.0992], ["O", 0.3102, 0.4143, 0.3767], ["O", 0.2494, 0.5296, 0.1445], ["O", 0.1643, 0.0413, 0.9254], ["O", 0.3934, 0.4951, 0.6017], ["O", 0.1884, 0.8074, 0.2186], ["O", 0.0783, 0.3251, 0.3453], ["O", 0.4104, 0.9296, 0.3608], ["Ti", 0.6207, 0.8219, 0.8763], ["Hf", 0.0937, 0.2177, 0.1824], ["O", 0.2433, 0.2311, 0.8081], ["O", 0.624, 0.5026, 0.9142], ["O", 0.2281, 0.6154, 0.3817], ["Hf", 0.8034, 0.2159, 0.102], ["O", 0.5564, 0.4912, 0.3765], ["O", 0.054, 0.3728, 0.8609], ["O", 0.0581, 0.4084, 0.1301], ["O", 0.8618, 0.9541, 0.599], ["Hf", 0.3176, 0.7069, 0.8438], ["Ti", 0.1625, 0.9286, 0.0517], ["O", 0.9708, 0.1835, 0.0234], ["O", 0.6571, 0.7656, 0.3059], ["O", 0.9165, 0.7822, 0.2942], ["O", 0.9218, 0.1836, 0.2477], ["O", 0.1966, 0.0463, 0.6607], ["O", 0.2831, 0.8185, 0.0055], ["Ti", 0.2503, 0.9603, 0.3328], ["O", 0.6939, 0.0903, 0.7075], ["O", 0.2359, 0.7113, 0.6808], ["Ti", 0.5983, 0.7184, 0.6368], ["O", 0.7658, 0.2991, 0.7821], ["Ti", 0.8106, 0.6959, 0.3749], ["O", 0.0214, 0.8582, 0.0187], ["O", 0.0319, 0.5671, 0.2885], ["O", 0.6275, 0.562, 0.6547], ["O", 0.5166, 0.9007, 0.1247], ["O", 0.6051, 0.5765, 0.1432], ["Ti", 0.5822, 0.7494, 0.1588], ["Ti", 0.6849, 0.456, 0.7708], ["Ti", 0.6156, 0.1879, 0.8075], ["Ti", 0.556, 0.0472, 0.0604], ["O", 0.9459, 0.7132, 0.8061], ["Hf", 0.9159, 0.2446, 0.4284], ["O", 0.2916, 0.2777, 0.5758], ["O", 0.797, 0.5439, 0.2975], ["O", 0.3145, 0.898, 0.7816], ["O", 0.5779, 0.9068, 0.5826], ["O", 0.4833, 0.1432, 0.1898], ["Ti", 0.5082, 0.4936, 0.0264], ["O", 0.4254, 0.7019, 0.2373], ["Ti", 0.9167, 0.5035, 0.1634], ["O", 0.5882, 0.9782, 0.9016]]}, "structure_after_r2scan": {"lattice_angstrom": [[10.686, -0.015, -0.486], [-0.015, 11.288, -0.129], [-0.486, -0.129, 10.906]], "sites_fractional": [["O", 0.659, 0.1936, 0.9558], ["O", 0.0615, 0.8813, 0.6878], ["O", 0.6812, 0.7571, 0.02], ["O", 0.8798, 0.6004, 0.0436], ["Ti", 0.717, 0.014, 0.5593], ["Ti", 0.0243, 0.0519, 0.637], ["O", 0.9769, 0.6924, 0.5043], ["Ti", 0.9846, 0.6957, 0.9643], ["O", 0.1752, 0.8772, 0.4577], ["O", 0.2899, 0.2809, 0.232], ["Hf", 0.3413, 0.3709, 0.7401], ["O", 0.1984, 0.2576, 0.0301], ["Ti", 0.3194, 0.0775, 0.8089], ["O", 0.7458, 0.7898, 0.7549], ["O", 0.6341, 0.9863, 0.3863], ["Hf", 0.6188, 0.1553, 0.3317], ["Ti", 0.2893, 0.6937, 0.1384], ["Ti", 0.2198, 0.8756, 0.6408], ["O", 0.935, 0.3618, 0.571], ["Ti", 0.6512, 0.4472, 0.2694], ["O", 0.4293, 0.6511, 0.0156], ["Ti", 0.9082, 0.3671, 0.7294], ["O", 0.8024, 0.3833, 0.1164], ["Hf", 0.9092, 0.7678, 0.6554], ["O", 0.7515, 0.7126, 0.5353], ["O", 0.0078, 0.1171, 0.4932], ["O", 0.4816, 0.2048, 0.4331], ["O", 0.3983, 0.1158, 0.9775], ["O", 0.4549, 0.1258, 0.7451], ["O", 0.9773, 0.169, 0.7445], ["O", 0.7312, 0.3038, 0.3226], ["O", 0.51, 0.7396, 0.7857], ["O", 0.3766, 0.3812, 0.9659], ["Hf", 0.1874, 0.4501, 0.9843], ["O", 0.5264, 0.3415, 0.7454], ["O", 0.6986, 0.0909, 0.1657], ["O", 0.2629, 0.5359, 0.8444], ["O", 0.4808, 0.7221, 0.4936], ["O", 0.5286, 0.3672, 0.1476], ["O", 0.2104, 0.1179, 0.365], ["Ti", 0.0851, 0.1992, 0.8893], ["Ti", 0.1886, 0.46, 0.2932], ["Hf", 0.0993, 0.7202, 0.374], ["Hf", 0.4179, 0.5503, 0.4854], ["O", 0.8277, 0.5074, 0.7466], ["O", 0.1622, 0.0284, 0.1597], ["O", 0.1268, 0.6222, 0.0195], ["Ti", 0.5315, 0.8518, 0.3939], ["O", 0.7651, 0.1509, 0.4788], ["Ti", 0.3196, 0.2469, 0.4306], ["Ti", 0.3839, 0.2534, 0.0967], ["O", 0.3269, 0.4115, 0.4018], ["O", 0.2831, 0.5227, 0.157], ["O", 0.1499, 0.0384, 0.9042], ["O", 0.3574, 0.5069, 0.6379], ["O", 0.1847, 0.8008, 0.2238], ["O", 0.0917, 0.3303, 0.3517], ["O", 0.3911, 0.9405, 0.3553], ["Ti", 0.6396, 0.8237, 0.8768], ["Hf", 0.1079, 0.2115, 0.1912], ["O", 0.2334, 0.2299, 0.8077], ["O", 0.6123, 0.505, 0.9081], ["O", 0.2516, 0.6118, 0.3916], ["Hf", 0.8093, 0.2107, 0.0904], ["O", 0.5664, 0.4914, 0.3892], ["O", 0.0435, 0.3728, 0.8617], ["O", 0.0649, 0.4032, 0.1314], ["O", 0.8673, 0.9427, 0.5915], ["Hf", 0.3316, 0.7116, 0.8373], ["Ti", 0.1477, 0.9277, 0.0224], ["O", 0.9719, 0.18, 0.0168], ["O", 0.6605, 0.7648, 0.3043], ["O", 0.9243, 0.7705, 0.2921], ["O", 0.9316, 0.1832, 0.2456], ["O", 0.2011, 0.0493, 0.6547], ["O", 0.2626, 0.8064, 0.9935], ["Ti", 0.2292, 0.9634, 0.3229], ["O", 0.6954, 0.0828, 0.7046], ["O", 0.2465, 0.7208, 0.6681], ["Ti", 0.612, 0.7266, 0.6267], ["O", 0.7501, 0.3068, 0.7562], ["Ti", 0.8181, 0.6933, 0.3738], ["O", 0.9982, 0.8552, 0.0035], ["O", 0.0481, 0.5645, 0.2824], ["O", 0.5926, 0.5615, 0.6364], ["O", 0.5224, 0.9025, 0.1196], ["O", 0.6104, 0.573, 0.154], ["Ti", 0.5741, 0.7426, 0.1443], ["Ti", 0.6622, 0.4607, 0.7582], ["Ti", 0.6149, 0.1919, 0.7906], ["Ti", 0.5535, 0.0442, 0.0579], ["O", 0.9851, 0.6865, 0.8027], ["Hf", 0.9142, 0.2526, 0.422], ["O", 0.2924, 0.2776, 0.5857], ["O", 0.8111, 0.5421, 0.3019], ["O", 0.3255, 0.9035, 0.7884], ["O", 0.5898, 0.8909, 0.5679], ["O", 0.478, 0.1429, 0.188], ["Ti", 0.5091, 0.496, 0.0282], ["O", 0.4267, 0.7338, 0.2393], ["Ti", 0.9191, 0.4995, 0.162], ["O", 0.6019, 0.9724, 0.909]]}, "run_times": ["r²SCAN and HSE06 on the channel's crystal in our DFT code (8 atoms): 8 s on 16 vCPUs (Intel Xeon).", "melt and quench of the insulator on the channel with PET-MAD, 10 runs (279 atoms): 821 to 2,908 s each on 16 vCPUs (AMD EPYC, Intel Xeon).", "r²SCAN relaxation of the stack in our DFT code, 10 runs (375 atoms): 236 to 998 s each on 16 vCPUs (AMD EPYC, Intel Xeon).", "melt, quench and vibrations of the glass with PET-MAD, on its energy's gradient, 6 runs (102 atoms): 4,078 to 4,319 s each on 4 vCPUs (AMD EPYC).", "r²SCAN relaxation of the glass in our DFT code, 6 runs (102 atoms): 180 to 432 s each on 16 vCPUs (AMD EPYC).", "levels of the glass in our DFT code, once with HSE06 and twice with dielectric-dependent PBE0, 6 runs (102 atoms): 377 to 1,117 s each on 16 vCPUs (AMD EPYC, Intel Xeon)."]}